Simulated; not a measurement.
{"formula": "Mg2Ni3Sn", "space_group": "P6_3/mmc", "property": "band gap", "method": {"name": "HSE06, without phonons or spin–orbit coupling", "program": "dft", "known_error": "In our tests HSE06 closed several narrow gaps, of up to 0.3 eV, and an optical one of 0.75 eV. A zero can also be false where the real crystal has a lower symmetry."}, "structure": {"cell": {"a": 5.098, "c": 7.92}, "sites": [["Mg", "4f", "1/3", "2/3", 0.0693], ["Ni", "6h", 0.8218, 0.6436, 0.25], ["Sn", "2a", 0, 0, 0]], "relaxed_in": "r²SCAN", "starting_structure": "a calculated one from the Open Quantum Materials Database"}, "values": {"band_gap_eV": 0.0, "band_gap_with_spin_orbit_eV": null}, "ground_state": {"method": "r²SCAN", "program": "dft", "energy_above_hull_meV_per_atom": 7, "band_gap_eV": 0.0, "band_gap_with_spin_orbit_eV": 0.0, "magnetic_order": "none"}, "notes_on_the_results": {"notes": ["HSE06 with spin–orbit coupling wasn't run, since so plain a metal would have no gap with it either."]}, "run_times": {"this_property": ["HSE06 single point with band energies (12 atoms, 108 k-points, bands at 9 k-points): 53 s on 16 vCPUs (AMD EPYC)."]}}